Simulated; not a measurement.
{"formula": "V3Al", "space_group": "Pm-3n", "property": "phonon-limited electrical resistivity", "method": {"name": "An attempt at harmonic phonons and their coupling to the electrons by linear response in r²SCAN, without spin–orbit coupling", "program": "dft", "known_error": "In our tests, several metals that have been made had an imaginary phonon in PBEsol, and of the 48 that didn't, three had one in r²SCAN."}, "notes": ["The run wasn't on the structure given, but on the one to which it relaxes again in r²SCAN without moments.", "The remaining notes are on the crystal's structure and ground state.", "A real form can lie above another if it is made at high pressure or temperature. DFT can also misrank two forms, as r²SCAN puts rutile above anatase, and hcp Co above bcc.", "r²SCAN can give a metal moments that are too large, or that the real one lacks, and can choose the wrong order."], "caution": "The crystal's structure or ground state is in some doubt; see the notes after the results.", "values": {"resistivity_300K_microohm_cm": null}, "structure": {"cell": {"a": 4.843}, "sites": [["V", "6c", 0.25, 0, 0.5], ["Al", "2a", 0, 0, 0]], "relaxed_in": "r²SCAN", "starting_structure": "a calculated one from the Materials Project"}, "ground_state": {"method": "r²SCAN", "program": "dft", "energy_above_hull_meV_per_atom": 96, "magnetic_order": "antiferromagnetic"}, "notes_on_the_results": {"notes": ["No value is given. The ground state has moments, which a run in PBEsol didn't keep, and this calculation is of the crystal without them.", "In r²SCAN it has an imaginary harmonic phonon, of 7.1i meV at q = (0.33, 0.33, 0) in the reciprocal axes of the cell that is given. The crystal may distort, or be held by its atoms' own motion, or the functional may be wrong. In that phonon, V has 84% of the atoms' mean square displacement and Al 16%. Of the mean square motion between V and its nearest neighbours (V), 91% is along the bonds and the rest across them. The run stops at the first phonon past about 2.5i meV, so any that it hadn't reached may be more strongly imaginary.", "The remaining notes are on the crystal's structure and ground state.", "The crystal lies 96 meV per atom above another structure of this formula, one from our own calculations in space group Fm-3m.", "In its magnetic order, a distortion strains the crystal by up to 0.9% and shifts atoms by up to 0.06 Å, which is averaged out in the structure that is given."]}, "run_times": {"this_property": ["r²SCAN single point, 2 runs (8 atoms): 6 s (5×5×5 k-mesh) and 8 s (864 k-points) on 4 vCPUs (AMD EPYC).", "r²SCAN relaxation (8 atoms, 500 k-points, 6 steps): 13 s on 4 vCPUs (AMD EPYC).", "r²SCAN DFPT electron–phonon coupling with its ground state, Boltzmann resistivity and Eliashberg equations, stopped early after an imaginary phonon (8 atoms, 6×6×6 k-mesh, 3×3×3 q-mesh): 8.2 min on 16 vCPUs (AMD EPYC).", "Together these used 2.2 vCPU-hours."]}}